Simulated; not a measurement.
{"material": "amorphous Si₈₁Mg₁₉ oxynitride with 9% N", "nominal_atomic_percent": {"Mg": 6.95, "N": 5.71, "O": 57.69, "Si": 29.65}, "how_its_cells_were_made": "The learned potential PET-MAD-S 1.6 cooled 6 melts of about 101 atoms (starting temperature 3900 to 4300 K) at 85 to 95 K/ps, with its pressure corrected to DFT's, to 45% of their starting temperature, and then to 300 K in a few ps. VASP, in r²SCAN+rVV10 without spin, then relaxed each glass's atoms and volume at 0 K. Springs kept the hot anions from pairing. So fast a quench leaves more disorder than a real glass has, and the composition may really crystallise or unmix.", "cells": 6, "density": {"method": "The volume that VASP's r²SCAN+rVV10 gave after the learned potential's quench.", "known_error": "It was 4% from the measured density (root mean square) in 45 oxide glasses and dense films.", "g_per_cm3": 2.55}, "thermal_conductivity": {"method": "Calculated by the harmonic theory of Allen and Feldman, in r²SCAN+rVV10 without spin, by our plane-wave PAW DFT code. That relaxed each cell's atoms again at its volume, to 0.003 eV/Å, and found its force constants by perturbation theory, at 500 eV and Γ. They were interpolated to 4×4×4 wavevectors, with the long-ranged forces of the Born charges. A mode's diffusivity sums its couplings to the others by the heat flux, and we gave that sum's delta function a Gaussian's standard deviation of 1.4 to 1.6 meV, which is four spacings of the lower half of the modes. The modes have Bose–Einstein statistics, and the structure is frozen at every temperature. Anharmonicity, the long free paths of sound waves, any electrons' heat and a film's interfaces are left out.", "known_error": "It usually reads low, and it failed its check on films. For about 55 bulk oxide glasses at room temperature, it gave a median 0.8 of the measured value, and 0.65 to 1.1 for eight in ten. About a quarter of those were measured as diffusivities, which we multiplied by our own heat capacities. For 19 oxide and nitride films the median was 0.8 too, but that range was 0.5 to 1.6, and it predicted the changes between one laboratory's films no better than assuming none. In–Zn and In–Ga–Zn oxides read 0.45 to 0.75, and no oxide of Hf or Zr could be checked. Other temperatures are nearly unchecked, and the cold values can be much lower still, as Si₃N₄'s was at 100 K.", "numerical_tests": "In tests on three to fourteen oxide cells each, other k-points, a higher cutoff or HSE06 moved the value at 300 K by under 2%. Twice the atoms moved Al₂O₃'s by 2%, and SiO₂'s by −1 ± 8%. VASP's force constants, with our own sum, agreed within 3% in two cells.", "at_300_k_w_per_m_k": 1.02, "its_standard_error_over_the_cells": 0.02, "by_cell_at_300_k_w_per_m_k": {"1": 1.01, "2": 1.04, "3": 0.942, "4": 1.08, "5": 1.06, "6": 0.973}, "thermal_diffusivity_at_300_k_mm2_per_s": 0.527, "by_temperature_w_per_m_k": {"100 K": 0.479, "150 K": 0.688, "200 K": 0.834, "250 K": 0.939, "300 K": 1.02, "400 K": 1.12, "500 K": 1.19, "600 K": 1.23}}, "minimum_thermal_conductivity": {"method": "Cahill and Pohl's formula, for comparison, with the speeds of sound from Voigt's averages of VASP's r²SCAN+rVV10 elastic constants. For those a learned potential proposed how the ions follow a strain.", "known_error": "For about 75 oxides and nitrides, the value at 300 K was a median 1.0 times the measured one, and 0.7 to 1.6 for eight in ten. Such cells' Young's moduli average about a fifth under the measured ones, so the speeds are probably a tenth low.", "longitudinal_and_transverse_speeds_km_per_s": [6.48, 3.82], "at_300_k_w_per_m_k": 1.2, "at_high_temperature_w_per_m_k": 1.4}, "thermodynamics": {"method": "Our harmonic sums over the same r²SCAN+rVV10 modes of our DFT code, at constant volume.", "known_error": "They weren't checked against measurements. They leave out anharmonicity, expansion, the glass transition and the configurational entropy.", "heat_capacity_j_per_g_k": {"100 K": 0.26, "150 K": 0.419, "200 K": 0.553, "250 K": 0.664, "300 K": 0.756, "400 K": 0.894, "500 K": 0.987, "600 K": 1.05}, "vibrational_entropy_at_300_k_j_per_k_and_mole_of_atoms": 14.0, "zero_point_energy_mev_per_atom": 101.0}, "vibrations": {"method": "Our sums over the same harmonic r²SCAN+rVV10 modes and Allen–Feldman diffusivities of our DFT code, with the cells pooled. A participation ratio is 1 where all atoms share a mode's energy equally.", "known_error": "They weren't checked against measurements. In four cells of various glasses, VASP's wavenumbers agreed within about 5 cm⁻¹ (root mean square). So small a cell describes the lowest band poorly, and overstates a localised mode's participation ratio.", "columns": ["per cent of the modes", "their mean diffusivity in mm²/s", "per cent of the conductivity at 300 K", "their mean participation ratio at Γ", "per cent of the infrared intensity at Γ, by the Born charges of every cell"], "by_wavenumber_per_cm": {"0 to 100": [4.9, 0.959, 14.4, 0.42, 0.2], "100 to 200": [11.9, 0.764, 27.1, 0.46, 1.1], "200 to 300": [13.1, 0.605, 22.0, 0.45, 2.1], "300 to 400": [13.3, 0.495, 16.4, 0.49, 4.6], "400 to 500": [12.2, 0.356, 9.4, 0.47, 11.0], "500 to 600": [7.0, 0.295, 3.8, 0.38, 5.0], "600 to 700": [5.4, 0.278, 2.2, 0.32, 3.8], "700 to 800": [6.4, 0.263, 2.0, 0.29, 5.3], "800 to 900": [5.7, 0.144, 0.8, 0.19, 9.5], "900 to 1000": [4.5, 0.123, 0.4, 0.11, 17.6], "1000 to 1100": [7.5, 0.194, 0.8, 0.19, 23.9], "1100 to 1200": [6.1, 0.252, 0.6, 0.18, 12.1], "1200 to 1300": [1.8, 0.222, 0.1, 0.06, 3.4], "1300 to 1400": [0.1, 0.052, 0.0, 0.02, 0.5]}}, "dielectric_response": {"method": "Perturbation theory in r²SCAN+rVV10 by our DFT code, on a shifted 2×2×2 mesh, with the ions' part from the harmonic modes at Γ. One soft mode can dominate that part in a cell, so these are medians over every cell.", "known_error": "These weren't themselves checked against measurements. In 356 oxide cells both constants were a median 2% above those of a method in VASP, whose static constant erred by about 25% against measured oxides. That one was 1.6 to 1.8 times too high for five of nine films with much La or Zr, and only 0.4 to 0.6 of the four highest measured constants, those of Nb₂O₅, SrTa₂O₆, LaLuO₃ and a bismuth borate.", "electronic_dielectric_constant": 2.5, "static_dielectric_constant": 5.74, "mean_born_charges_e": {"Mg": 2.05, "N": -1.98, "O": -1.7, "Si": 3.21}}, "run_times": ["r²SCAN+rVV10 relaxation, perturbation theory with a field and Allen–Feldman sums in our DFT code, 6 runs (96 to 104 atoms): 327 to 555 s each on 16 vCPUs (AMD EPYC)."]}